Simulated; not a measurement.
{"film": "amorphous In–Ga–Zn oxide (In:Ga:Zn = 1:1:2)", "defect": "one H in an oxygen vacancy", "method": "Plane-wave PAW DFT in VASP 6.6.1, with the potentials In_d, Ga_d_GW, Zn, O and H, at 450 eV, in a periodic amorphous cell of about 72 metal atoms, made self-consistent at the one k-point (¼, ¼, ¼). Each run begins with a rough one in PBEsol, which in a charged cell gives a BRMIX warning, as it starts from neutral atoms. Every run is a single point at a structure that r²SCAN relaxed in our DFT code, in a cell that a learned potential had quenched. A defect's structure is a minimum from a search about one site. It needn't be the lowest there, nor its charge the stable one. The cell has one defect for about 100 O, and a uniform background cancels any charge. Its O are matched to the perfect film's by the least movement, which also names any vacant site, and a distance from the defect is from the nearest of that site and its H. r²SCAN and LAK are meta-GGAs, and HSE06 is a screened hybrid. A shift is a core electron's binding energy, as XPS sees it, less its element's mean in the perfect cell. An initial-state shift has no hole, and is that of the depth of r²SCAN's 1s level, for the metals too. A shift with the hole comes from the cost in total energy of taking an electron from one atom's O 1s, In 3d, Ga 2p or Zn 2p shell and out of the cell, while the valence electrons relax, without spin, and the atoms and the other core electrons are held. That cost less the 1s level's depth is set against its mean over eight O, or two atoms of that metal, drawn at random from the perfect cell, and the difference is added to the initial-state shift. A defect's cell is aligned with the perfect one on the levels of the half of the atoms that lie furthest from the defect. The atoms described are any hydroxyl's O, the nearest metal to any H on metal and, where electrons are trapped, the nearby metal or pair of metals whose spheres gain most s electrons in r²SCAN. Beside an H, those must also match the metals that hold the electrons in our DFT code. If that leaves no O or no metal, the most changed one is added, which is that within 4 Å whose 1s level the defect moves most, up or down. In, Ga and Zn count as bonded to O within 2.65, 2.35 and 2.5 Å, and to H within 2.45, 2.2 and 2.25, and H to O within 1.3.", "film's_making": "The film is modelled by 8 cubic, periodic and stoichiometric cells of 162 atoms, with no surface and no hydrogen of their own. A learned potential cooled each from a melt, at 30 K/ps from 1,900 to 700 K, at no pressure. Most compositions were cooled more slowly, but those like this one then tend to crystallise. r²SCAN relaxed the cells to zero pressure, though a cube keeps a shear stress of about 1 GPa, and aged them: it put a vacancy (neutral, and +2) or a proton at each O, or a hydride beside each metal atom, relaxed, undid that and relaxed again, and kept any form that was over 0.04 eV lower with no O–O or metal–metal bond. A wider search can still find lower ones. A sputtered or ALD film isn't made so, and its structure may differ.", "known_errors": "An initial-state shift can have the wrong sign beside a defect: in our first 450 or so defects, r²SCAN's hole added 0.4 to 1.0 eV at a hydroxyl, and took 0.3 to 1.0 eV from a metal with trapped electrons, 0.2 ± 0.1 from a hydride's metal and 0.1 ± 0.2 from an O beside a vacancy. Beside a charged defect that was alone, with no free carriers, the shifts would be roughly 0.2 eV higher for each positive charge and lower for each negative one, which can be 100% of them, and that isn't added. The few drawn atoms leave the zero of the shifts with a hole unsure by about 0.04 eV, or 8% of a shift of 0.5 eV. In five defects' cells, a cutoff of 600 eV or four k-points moved r²SCAN's shifts by at most 0.01 eV, or 2% of their mean size. Between gases, such shifts were within about 5% of those of PySCF with all electrons, though each metal had only two or three gases. No larger cell was tried, and no second code has repeated a film.", "lab_check": "Against hydroxyls' measured O 1s shifts in eight crystalline hydroxides and oxyhydroxides, r²SCAN's were 14% (0.16 eV) off on average, mostly too small, which passes our bar of 25%. LAK's and HSE06's were 12% off. In amorphous InGaZnO₄, ZnGa₂O₄ and ZnAl₂O₄, seven separations of O 1s from a metal's line, less the same in that metal's own oxide, were 92% (0.23 eV) off in r²SCAN, which misses that bar, though the sources themselves scatter by 0.1 to 0.3 eV. The shifts of metal–metal bonds in GaSe and InSe had the right sign and were 33% too small, but are too few for a test. No shift at a vacancy or a hydride was checked.", "series": "XPS shifts: single H atoms in oxygen vacancies in amorphous In–Ga–Zn oxide (In:Ga:Zn = 1:1:2)", "cell": {"name": "cell 8, site 79", "atoms_with_no_defect": "In18 Ga18 Zn36 O90", "side_Å": 12.73, "film's_density_g/cm³": 5.67}, "charge": "−1", "hydrogen_is": "H on metal", "metals_about_the_vacant_site_in_the_perfect_film": "Ga2Zn", "atoms_within_4_Å_of_the_defect_or_described_below,_by_their_numbers_in_this_cell,_xyz_in_Å": "the vacant site: 1.37 -0.29 1.75; H 161: 0.00 0.00 0.00; Ga 31: 2.49 0.88 1.93; Ga 20: 0.49 -1.49 -0.55; Zn 68: 0.58 -0.28 3.21; In 7: -2.05 -0.01 0.65; O 84: -1.36 -1.93 0.04; O 131: 2.12 -0.55 -1.22; O 95: -1.51 2.00 0.91; O 91: 2.03 2.08 0.57; Zn 64: 2.05 1.40 -1.26; O 152: 1.41 -2.78 0.47; Zn 54: -1.27 1.39 -2.14; O 159: 4.12 0.29 1.10; O 158: 0.45 2.12 -2.04; O 139: -0.52 -1.90 3.41; Zn 63: 3.61 -1.19 -0.17; O 88: -1.15 0.75 3.24; O 141: -2.90 0.51 -1.24; Zn 57: 2.75 -3.17 1.98; O 110: 0.22 -2.23 -2.33; O 93: 3.38 1.99 3.20; O 146: 1.92 -3.17 3.75; Ga 30: 2.50 1.68 4.76; O 134: 4.27 -2.63 0.92; O 118: 1.26 0.39 5.51; Zn 70: 5.11 -1.14 2.24; O 114: -1.60 -0.05 -3.53; In 5: 0.94 3.77 0.68", "about_this_form": ["Its H is bonded as at charge +1, and metals nearby trap the two further electrons. Except in Ga-rich films with no In, such forms nearly always lie over their site's form at +1 in HSE06, even with the Fermi level at the conduction edge.", "The film doesn't go back once this defect is undone, so its changes include a lasting rearrangement."], "atoms": [{"line": "O 1s of atom 84", "is": "the most changed O within 4 Å", "neighbours_(and_how_many_O_each_metal_has)": "Ga at 1.81 Å (4 O), Ga at 1.99 Å (4 O), In at 2.13 Å (4 O)", "from_the_defect_Å": 2.36, "in_the_perfect_film": "Ga at 1.88 Å (4 O), Ga at 1.91 Å (4 O), In at 2.16 Å (4 O)", "moved_from_there_Å": 0.56, "initial-state_shift_in_r²SCAN_eV": -0.18, "of_which_the_change_from_the_perfect_film_eV": -0.97, "shift_with_the_hole_eV": {"r²SCAN": -0.04, "LAK": 0.0, "HSE06": -0.03}}, {"line": "Ga 2p of atom 20", "is": "the nearest metal to an H on metal", "neighbours": "O at 1.89, 1.94, 1.99 and 2.00 Å; H at 1.66 Å; nearest metal Zn at 3.14 Å", "from_the_defect_Å": 1.66, "in_the_perfect_film": "O at 1.82, 1.88, 1.88 and 1.90 Å; nearest metal Zn at 2.92 Å", "moved_from_there_Å": 0.93, "initial-state_shift_in_r²SCAN_eV": 0.04, "of_which_the_change_from_the_perfect_film_eV": -0.33, "shift_with_the_hole_eV": {"r²SCAN": -0.16, "LAK": -0.13, "HSE06": -0.16}}, {"line": "Ga 2p of atom 31", "is": "a metal with a share of the trapped electrons", "neighbours": "O at 1.88, 1.91 and 1.92 Å; nearest metal Zn at 2.58 Å", "from_the_defect_Å": 1.63, "in_the_perfect_film": "O at 1.81, 1.85, 1.86 and 1.86 Å; nearest metal Zn at 3.05 Å", "moved_from_there_Å": 0.43, "s_electrons_gained_in_r²SCAN": 0.1, "initial-state_shift_in_r²SCAN_eV": -0.14, "of_which_the_change_from_the_perfect_film_eV": -0.16, "shift_with_the_hole_eV": {"r²SCAN": -0.55, "LAK": -0.58, "HSE06": -0.59}}, {"line": "Zn 2p of atom 68", "is": "a metal with a share of the trapped electrons", "neighbours": "O at 1.97, 2.01 and 2.49 Å; nearest metal Ga at 2.58 Å", "from_the_defect_Å": 1.67, "in_the_perfect_film": "O at 1.90, 1.91, 1.99 and 2.03 Å; nearest metal Ga at 3.22 Å", "moved_from_there_Å": 0.39, "s_electrons_gained_in_r²SCAN": 0.07, "initial-state_shift_in_r²SCAN_eV": 0.67, "of_which_the_change_from_the_perfect_film_eV": 1.11, "shift_with_the_hole_eV": {"r²SCAN": 0.13, "LAK": 0.06, "HSE06": 0.09}}], "other_atoms_within_4_Å": {"columns": "the atom (and its neighbours), its distance from the defect in Å, its initial-state shift in r²SCAN, and the change in that from the perfect film, in eV", "rows": ["In 7 (4 O and 1 H, was 4 O) 2.15 0.26 -0.18", "O 131 (GaZn3) 2.50 0.12 -0.45", "O 95 (InGaZn) 2.67 -0.31 -0.04", "O 91 (InGaZn) 2.73 -0.24 -0.15", "Zn 64 (4 O) 2.78 -0.42 -0.21", "O 152 (GaZn2) 2.80 -0.25 -0.10", "Zn 54 (4 O) 2.85 -0.02 0.14", "O 159 (GaZn3) 2.88 -0.03 -0.17", "O 158 (InZn2) 2.97 -0.61 -0.12", "O 139 (GaZn2) 2.99 -0.29 -0.02", "Zn 63 (4 O) 3.07 -0.36 -0.25", "O 88 (Ga2Zn) 3.11 -0.01 -0.23", "O 141 (In3Zn) 3.19 -0.20 -0.07", "Zn 57 (5 O) 3.20 0.00 0.34", "O 110 (Ga2Zn, was GaZn2) 3.23 0.08 0.50", "O 93 (Ga2Zn) 3.37 0.01 -0.55", "O 146 (Ga2Zn) 3.54 -0.07 0.12", "Ga 30 (4 O) 3.77 -0.14 -0.07", "O 134 (Zn4) 3.81 -0.44 -0.16", "O 118 (Ga2Zn2, was Ga2Zn) 3.83 0.09 0.26", "Zn 70 (5 O) 3.86 -0.49 -0.25", "O 114 (In2GaZn) 3.88 0.09 0.11", "In 5 (4 O, was 5 O) 3.94 0.13 -0.03"]}, "initial-state_shifts_in_r²SCAN_of_the_cell's_89_O": {"mean_change_from_the_perfect_film_of_the_16_within_4_Å_eV": -0.13, "greatest_eV": {"here": 0.58, "at_the_same_sites_in_the_perfect_film": 0.78}, "number_over_+0.8_eV": {"here": 0, "at_the_same_sites_in_the_perfect_film": 0}}, "rough_addition_to_the_shifts_beside_the_defect_if_it_were_alone,_with_no_background_or_free_carriers,_as_a_point_charge_in_the_film's_calculated_static_permittivity_eV": -0.23, "mean_seconds_for_one_hole_on_16_vCPUs,_with_the_last_two_starting_from_r²SCAN's_orbitals": {"the start in PBEsol": 248, "r²SCAN": 418, "LAK": 480, "HSE06": 2752}, "run_times": ["r²SCAN ground state, with core levels and field gradients, in VASP, 2 runs (162 atoms): 686 to 724 s each on 16 vCPUs (AMD EPYC, Intel Xeon).", "single points with a core hole in r²SCAN, then LAK, then HSE06, in VASP, 4 runs (162 atoms): 3,300 to 4,643 s each on 16 vCPUs (AMD EPYC, Intel Xeon).", "LAK ground state, with core levels and field gradients, in VASP (162 atoms): 788 s on 16 vCPUs (Intel Xeon).", "HSE06 ground state, with core levels and field gradients, in VASP (162 atoms): 2,964 s on 16 vCPUs (AMD EPYC)."]}